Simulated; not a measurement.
{"formula": "Ca2YCu2", "space_group": "P4/mbm", "property": "plasma frequency and Fermi velocity", "method": {"name": "r²SCAN", "program": "The DFT code and BoltzTraP2 26.3.1", "known_error": "In our tests on 28 metals, its plasma frequencies missed the measured ones by 13% in the median and were mostly too high, most of all in the magnets Fe and FeSn, at 1.7 and 2.6 times the measured."}, "notes": ["BoltzTraP2 interpolated the bands from 1386 irreducible k-points. The sums over the Fermi surface are at 300 K, without spin–orbit coupling. The plasma frequency is Drude's, unscreened. All electrons are taken to have one mean free path λ, which isn't calculated. Correlations that make electrons heavier are left out."], "structure": {"cell": {"a": 7.459, "c": 4.5}, "sites": [["Ca", "4g", 0.1702, 0.6702, 0], ["Y", "2b", 0, 0, 0.5], ["Cu", "4h", 0.3841, 0.8841, 0.5]], "relaxed_in": "r²SCAN", "starting_structure": "a calculated one from the Alexandria database"}, "values": {"plasma_frequency_eV": 2.81, "rms_fermi_velocity_1e5_m_per_s": 3.56, "resistivity_times_mean_free_path_1e-16_ohm_m2": 24.7, "lowest_plasma_frequency_eV": 2.35, "highest_plasma_frequency_eV": 3.55, "resistivity_times_mean_free_path_along_best_axis_1e-16_ohm_m2": 17.3, "resistivity_times_mean_free_path_along_worst_axis_1e-16_ohm_m2": 31.4}, "ground_state": {"method": "r²SCAN", "program": "dft", "energy_above_hull_meV_per_atom": 92, "magnetic_order": "none"}, "notes_on_the_results": {"notes": ["The plasma frequency is 2.35 eV in the ab plane and 3.55 along c, with a root mean square of 2.81. On their own k-mesh, these sums have 0.59 states per eV and atom at the Fermi level.", "The resistivity times λ is 31.4 × 10⁻¹⁶ Ω m² in the ab plane and 17.3 along c, with a harmonic mean of 24.7."]}, "run_times": {"this_property": ["r²SCAN single point with band energies (10 atoms, 180 k-points, bands at 42 k-points): 20 s on 4 vCPUs (AMD EPYC).", "r²SCAN single point with band energies, 9 runs (10 atoms, 180 k-points): from 8 s (bands at 100 k-points) to 29 s (bands at 693 k-points) on 16 vCPUs, summing to 2.4 min.", "BoltzTraP2, band interpolation and Boltzmann transport, 5 runs (10 atoms, 7 bands): from 3 s (225 irreducible k-points) to 16 s (1,386 irreducible k-points) on 4 vCPUs (AMD EPYC), summing to 32 s.", "Together these used 41 vCPU-minutes."]}}